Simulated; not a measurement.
{"formula": "Sr2Ir5Zn12", "space_group": "R-3m", "property": "magnetic ground state among collinear orders", "method": {"name": "r²SCAN", "program": "dft", "known_error": "On metals with no moment on V to Ni or in an f shell in our tests, it told rightly whether a magnet has a net moment or is an antiferromagnet in 4 of 7, gave moments to 7 of 18 that have no magnetic order, and made weak magnets' moments several times too large. Its competing phases and elements may have used any of our builds. Put on one zero, their energies agreed within 0.13 meV per atom in nine of ten, but about one magnetic run in fifty ended in another state."}, "notes": ["The moments are spins alone, and a site's is that within a sphere whose radius is about 0.4 of its atom's shortest bond.", "A label such as Ir1 counts that element's sites, in the structure's order.", "The values with spin–orbit coupling rest on a further run, with no atom moved and the spins started along c. All the others leave it out."], "caution": "Some of these results are doubtful; see the notes after them.", "structure": {"cell": {"a": 9.12, "c": 13.099}, "sites": [["Sr", "6c", 0, 0, 0.3379], ["Ir", "6c", 0, 0, 0.096], ["Ir", "9d", 0.5, 0, 0.5], ["Zn", "18f", 0.2843, 0, 0], ["Zn", "18h", 0.1587, 0.8413, 0.1819]], "relaxed_in": "r²SCAN", "starting_structure": "a calculated one from the Alexandria database"}, "values": {"magnetic_order": "ferromagnetic", "kind_of_order_is_decided_in_this_method": false, "net_moment_μB_per_formula_unit": 0.71, "magnetisation_T": 0.026, "site_moments_μB": {"Ir1": 0.19, "Ir2": 0.06}, "spin_polarisation_at_fermi_level_percent": -3, "with_spin_orbit": {"sizes_of_spin_moments_μB": {"Ir": 0.0}, "net_spin_moment_μB_per_formula_unit": 0.0}, "without_it_on_the_same_k_points": {"sizes_of_spin_moments_μB": {"Ir": {"from": 0.05, "to": 0.17}}, "net_spin_moment_μB_per_formula_unit": 0.64}, "list_of_orders": [{"order": "parallel spins", "energy_meV_per_magnetic_atom": 0}, {"order": "spins opposed in 2/3 of the Ir1–Ir1 pairs at 5.58 Å", "energy_meV_per_magnetic_atom": 1.5}, {"order": "spins opposed in 1/3 of the Ir1–Ir1 pairs at 5.58 Å", "energy_meV_per_magnetic_atom": 1.9}, {"order": "no moments", "energy_meV_per_magnetic_atom": 4.2}]}, "ground_state": {"method": "r²SCAN", "program": "dft", "energy_above_hull_meV_per_atom": 82}, "notes_on_the_results": {"notes": ["By their coarse meshes of k-points, the list's energies can be several meV off.", "The polarisation is averaged over about 0.1 eV, and is negative since it favours the minority spin.", "The magnetic order is undecided, since the lowest states are too close to rank with confidence. One of them has opposed spins and no net moment, and the values are for another. DFT often gives a metal weak moments that the real one lacks, so this one's may not be real.", "This is the lowest state found from nine collinear starts. The list's distances and energies, per magnetic atom, are from rougher runs with fewer k-points, on the structure relaxed from parallel spins. With the full k-points, and relaxed only where that promised a gain, the best other state (spins opposed in 1/3 of the pairs at 5.58 Å) lies 1.5 meV per magnetic atom higher. The atoms that count as magnetic here are 2/5 of the Ir.", "Its states at the Fermi level have no value with spin–orbit coupling, since the ground state and the further runs with it and without it don't all have the same net moment, which may or may not be the coupling's doing.", "The moments vanish in a run with spin–orbit coupling, so the magnetic order that is given may exist only without it."]}}